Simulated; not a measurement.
{"title": "A matched pair for the selective deposition of ZnO: ZnEt₂, with aniline as the inhibitor, on TiN(100) and on HfO₂", "precursor": "ZnEt₂ [diethylzinc]", "inhibitor": "aniline", "co-reactant": "H₂O [water]", "series": ["Selective deposition: each precursor, after aniline, on two surfaces. The first is bare TiN(100), and the second is amorphous HfO₂ with 6.7 OH per nm²"], "method": "Plane-wave PAW DFT, on periodic slabs. Learned potentials quenched any glass and proposed the poses and paths, and r²SCAN+rVV10 refined the lowest, so it gives the structures, bond lengths and charges. The other functionals' energies are single points on those structures, with hybrids only where the slab has a gap. A lower pose or path may exist, and only a few sorts of first reaction were searched. On a layer those were up to three sorts at what is left of the surface, and one attack on the inhibitor.", "known_errors": "Such calculations failed our test of whether they predict a measured selectivity. A kinetic rule, which we fixed beforehand, turned their energies into a call of growth on one surface, on the other, or with no selectivity. It was right for 22 of 50 published cases (44%), where always saying “no selectivity” is right for 25. Of the 25 selective cases it got 6 and had 3 backwards, and it called 9 of the other 25 selective. Where all the functionals agreed it was right for 19 of 38. On 24 further cases it got 11, as does that same guess. This tests the slabs, the energies and that rule together, and says nothing of any one energy's accuracy. The simpler comparisons of rates that are given here weren't tested themselves, and neither they nor the methods' agreement should be read as a forecast of whether or where a film grows. Each surface is one small, ideal patch, which is taken to stay as it is. A rate is that of the most reactive site that was found, however scarce, so a face with few such sites can seem as reactive as one with many. Steps, grain boundaries, dirt, later reactions, the precursor's decomposition in the gas and the growth of nuclei are left out, so a ratio of first steps' rates isn't a film's selectivity. This method's transition states missed our check against measurements: r²SCAN+rVV10 put 18 of 19, mostly of small molecules on silicon and metals, lower against the gas than experiments do, and was off by 0.38 eV on average (76% of their mean size, or 3.7 decades in a rate at 250 °C), and rev-vdW-DF2 by 0.30 eV (59%). A second check judged r²SCAN+rVV10's mean errors by pass marks that we fixed beforehand. Its measurements are mostly of small molecules, and its desorptions mostly of weakly bound ones, near 200 K. The 55 free-energy barriers to desorption from metals were 22% off, mostly too high, which passes, but is no better than guessing one value for all (rev-vdW-DF2 was 30% off, mostly too low, and misses). Without Au and Ag r²SCAN+rVV10's error is 32%, which would miss. The 31 on bare oxides and graphite were 18% off, which passes (rev-vdW-DF2 was 29% off, and misses). The 20 prefactors of desorption were 1.5 decades off, mostly too high, which only just passes, but is no better than guessing one value for all. The 16 free-energy barriers to a first reaction on metals were 26% off, mostly too low, which misses (rev-vdW-DF2 was 26% off, mostly too low, and misses). The 14 free-energy barriers to a layer's decomposition on metals were 51% off, mostly too high, which misses, and is no better than guessing one value for all (rev-vdW-DF2 was 50% off, and misses). The worst was four times too high, in a perfect layer that left its fragments no free site, and 3 more layers gave no value. The 10 chances that a precursor reacts at a collision were 4.2 decades off, too high in 8, which misses, and is no better than guessing one value for all (rev-vdW-DF2 was 4.0 decades off, too high in 8, and misses). About half of those references are our estimates from the dose that saturates a face, whereas the calculation is for its best site. The 12 chances that H₂ or CH₄ reacts at a collision with a metal were 1.6 decades off, too high in 12, which passes (rev-vdW-DF2 was 1.0 decades off, too high in 10, and passes). The 43 full layers' densities were 27% off, which misses. On metals the outcome was right for 42 of 43 molecules that react on heating, and 18 of 27 that leave whole, which misses. Another 5 of its slowest cases hadn't ended. No rate was checked for a precursor of Mo, Ru or Hf, on a native oxide, or for any precursor on a layer. ", "definitions": "Energies are electronic ones, in eV, with no zero-point term. A binding energy, a top and a reaction energy count from the surface and the molecule apart, and are negative where they lie lower. A reaction's top is its highest saddle, or what stands in for one, and its products may lie higher still. Its barrier is that top above the whole molecule's bound state, as it's given. No barrier was searched between that state and the gas or a path's start, so the desorption barrier is taken as the binding's size. A reaction's values are those of the site where its path was followed, and its product may lie lower at another. A table of the fastest reaction's rates takes each method's own fastest at each temperature. But on a layer each reaction's way in from the gas was followed too, and gives the top where it's the harder step. A layer's loss counts from the intact layer, with any co-reactant apart. It's that of one of the better-held molecules, so a weaker one may go sooner, and the last ones later. A method that has no value for it is given r²SCAN+rVV10's in the fates. Those and the uptakes are a freshly dosed layer's, before any co-reactant. A star marks what is bound to the surface, and ·H a molecule or ligand that has taken up a hydrogen.", "rates": {"about": "Rates are by transition-state theory, from each named method's energies on r²SCAN+rVV10's structures, with a value for each temperature. The spread is the range of the methods' logarithms. rev-vdW-DF2 and optB88-vdW are close kin, so their agreement shows little. Gases are ideal, with their translation, rigid rotation, symmetry number and spin. Calculated vibrations are r²SCAN+rVV10's harmonic ones, of the whole molecule and of the surface's light atoms that it engages. A small imaginary one counts as real, and any under 50 cm⁻¹ is raised to that. Estimated vibrations come from a rule of ours, which turns a gas's rigid motions into soft vibrations and is fitted to calculated ones, so their prefactors are only typical ones. On 919 calculated states, most of them outside that fit, it misses the free energy's thermal part by 12% on average (about 13-fold in a rate at 280 °C), and by far more with bulky ligands, so it's shifted to match a like calculated state where there is one. For a bulky precursor that is bonded or reacting on an insulator's layer, that shift instead comes from fits of ours to how tightly its structure is held, made on about 4,000 calculated states. With each face left out in turn, they miss those states' thermal part by 5% on average (about threefold in a rate at 250 °C). They're less sure in the most crowded states, and at a top that is no saddle. On a conductor's layer the same fits are used, and are less sure, since they were made on insulators. They're corrected there by half of their mean miss on the clean face, for that precursor or else for others. Every site is taken to cover 0.2 nm², to match the calculated one, to ignore its neighbours and to trap each molecule that strikes it while it's empty. Desorption follows from that by detailed balance. “At once” marks a constant over kT/h, about 10¹³ s⁻¹, where this theory fails and no spread is given. A reaction's rate is how fast an unreacted site is converted for good, if that were its only reaction. A product can fall back until its by-product leaves, or until a further step uses it up, which is assumed to take a second. Only the time that a site spends unreacted is counted, so a rate can exceed that step's. A layer's group that leaves as a molecule counts as lost only once it's in the gas. An H atom that splits off an arriving molecule on a metal is assumed not to return. The rate includes the wait for a molecule, so it can't exceed the collisions, and methods that all reach that limit may still differ on the barrier. Tunnelling, other conformers and a weakly bound molecule's free gliding are left out, so the spread isn't the whole error. These are single steps on an ideal face, and not rates of growth.", "celsius": [150, 250, 350], "pressures_Pa": {"precursor": 10, "inhibitor": 100, "co-reactant": 100}}, "surfaces": {"TiN(100)": {"is": "bare TiN(100)", "work_function_eV": {"r²SCAN+rVV10": 2.79}}, "HfO₂": {"is": "amorphous HfO₂ with 6.7 OH per nm²", "note": "This is one patch of 1.2 nm² of one glass, whose sites differ from each other and from other patches'.", "slab's_band_edges_from_the_vacuum_eV": {"r²SCAN+rVV10": {"highest_filled": -5.69, "lowest_empty": -1.4}, "HSE06-D3(BJ)": {"highest_filled": -6.39, "lowest_empty": -1.07}}}}, "precursor_on_the_clean_surfaces": {"TiN(100)": {"cell": "1.16 nm², 104 atoms before the gas, 3×3 k-points and 510 eV", "whole_molecule": {"held_by": "1 bond between its Zn and the face's N", "shortest_distances_Å": {"its Zn to the face's N": 2.07}, "its_most_stretched_bond": "Zn–C, by 4%", "bader_charge_of_the_bound_molecule_e": -0.17, "binding_energy_eV": {"r²SCAN+rVV10": -1.28, "rev-vdW-DF2": -0.91, "optB88-vdW": -1.04, "spread": "0.37 eV (29%)"}, "vibrations": "calculated", "desorption": {"log10_prefactor_per_second_at_250_C": 17.3, "log10_rate_constant_per_second": {"r²SCAN+rVV10": [5.9, 7.7], "rev-vdW-DF2": [7.4, 9.3, 10.6], "optB88-vdW": [6.0, 8.1, 9.6]}}}, "fastest_reaction_by_r²SCAN+rVV10_at_250_C": {"equation": "ZnEt₂ → C₄H₉Zn* + H*, by C–H scission, on the face's metal atoms", "doubts": ["Some of these results are doubtful; see the notes after them."], "sort": "scission of one of its C–H bonds on the face's metal atoms", "lengths_at_its_top_Å": {"C–H, parting": 1.79}, "bader_charge_of_the_gas's_atoms_at_its_end_e": -0.98, "reaction_energy_eV": {"r²SCAN+rVV10": -0.32, "rev-vdW-DF2": 0.19, "optB88-vdW": -0.06, "spread": "0.51 eV (159%)"}, "vibrations": "calculated", "log10_prefactor_per_second_at_250_C": 12.7, "notes_on_the_results": {"doubts": ["By r²SCAN+rVV10 at 250 °C its H could return within a second, so its rate holds only if that H is carried off."]}}, "other_reactions": [{"equation": "ZnEt₂ → ZnEt* + Et*", "doubts": ["Some of these results are doubtful; see the notes after them."], "r²SCAN+rVV10": {"reaction_energy_eV": -0.72}, "notes_on_the_results": {"doubts": ["At 250 °C its product mostly falls back.", "Its top is a saddle that a separate search of ours found, and wasn't converged again here."]}}, {"equation": "ZnEt₂ → C₄H₉Zn* + H*, by C–H scission, with the H going to the face's N", "doubts": ["Some of these results are doubtful; see the notes after them."], "r²SCAN+rVV10": {"reaction_energy_eV": 0.14}, "notes_on_the_results": {"doubts": ["At 250 °C its product mostly falls back.", "Its product is only a shoulder just past the saddle, and no settled form of it was found."]}}]}, "HfO₂": {"cell": "1.19 nm², 105 atoms before the gas, 1×1 k-points and 540 eV", "whole_molecule": {"held_by": "1 bond between its Zn and the face's Hf", "shortest_distances_Å": {"its Zn to the face's Hf": 3.29}, "bader_charge_of_the_bound_molecule_e": -0.04, "binding_energy_eV": {"r²SCAN+rVV10": -1.06, "rev-vdW-DF2": -0.75, "optB88-vdW": -1.0, "HSE06-D3(BJ)": -1.16, "ωB97M-V": -1.09, "spread": "0.41 eV (39%)"}, "vibrations": "calculated", "desorption": {"log10_prefactor_per_second_at_250_C": 17.2, "log10_rate_constant_per_second": {"r²SCAN+rVV10": [5.5, 7.8, 9.3], "rev-vdW-DF2": [9.3, 10.9, 11.9], "optB88-vdW": [6.3, 8.4, 9.8], "HSE06-D3(BJ)": [6.9, 8.5], "ωB97M-V": [5.2, 7.5, 9.1]}}}, "fastest_reaction_by_r²SCAN+rVV10_at_250_C": {"equation": "O–H* + ZnEt₂ → O–ZnEt* + C₂H₆", "sort": "exchange of its Et with the face's O–H", "lengths_at_its_top_Å": {"O–H, parting": 1.21, "Zn–C, parting": 2.11, "H–C, forming": 1.45, "Zn–O, forming": 2.64}, "reaction_energy_with_the_by_product_in_the_gas_eV": {"r²SCAN+rVV10": -1.92, "rev-vdW-DF2": -1.64, "optB88-vdW": -1.78, "HSE06-D3(BJ)": -1.97, "ωB97M-V": -1.89, "spread": "0.33 eV (17%)"}, "the_same_with_the_product_settled_to_a_lower_form_which_the_rates_do_not_use_eV": {"r²SCAN+rVV10": -2.03, "rev-vdW-DF2": -1.72, "optB88-vdW": -1.88, "HSE06-D3(BJ)": -2.07, "ωB97M-V": -2.01, "spread": "0.35 eV (17%)"}, "desorption_barrier_of_the_by_product_eV": {"r²SCAN+rVV10": 0.31, "rev-vdW-DF2": 0.23, "optB88-vdW": 0.3, "HSE06-D3(BJ)": 0.31, "ωB97M-V": 0.33, "spread": "0.10 eV (32%)"}, "vibrations": "calculated", "log10_prefactor_per_second_at_250_C": 12.0}, "other_reactions": [{"equation": "ZnEt₂ → ZnEt* + Et*", "doubts": ["Some of these results are doubtful; see the notes after them."], "r²SCAN+rVV10": {"reaction_energy_eV": -0.72}, "notes_on_the_results": {"doubts": ["At 250 °C its product mostly falls back.", "Its reaction energy is that of a lower form of the product, to which no way was calculated."]}}]}}, "inhibitor_on_the_clean_surfaces": {"TiN(100)": {"cell": "1.16 nm², 104 atoms before the gas, 3×3 k-points and 510 eV", "whole_molecule": {"held_by": "1 bond between its N and the face's Ti", "shortest_distances_Å": {"its N to the face's Ti": 2.37}, "bader_charge_of_the_bound_molecule_e": -0.05, "binding_energy_eV": {"r²SCAN+rVV10": -1.35, "rev-vdW-DF2": -1.16, "optB88-vdW": -1.31, "spread": "0.19 eV (14%)"}, "vibrations": "calculated", "desorption": {"log10_prefactor_per_second_at_250_C": 17.6, "log10_rate_constant_per_second": {"r²SCAN+rVV10": [2.8, 5.7, 7.6], "rev-vdW-DF2": [5.0, 7.5, 9.1], "optB88-vdW": [3.2, 6.0, 7.9], "spread": [2.2, 1.8]}}}, "fastest_reaction_by_r²SCAN+rVV10_at_250_C": {"equation": "aniline → NHPh* + H*, by N–H scission, with the H going to the face's N", "doubts": ["Some of these results are doubtful; see the notes after them."], "sort": "scission of its N–H bond at the face's N", "lengths_at_its_top_Å": {"N–H, parting": 1.37, "H–N, forming": 1.25}, "bader_charge_of_the_gas's_atoms_at_its_end_e": -0.31, "reaction_energy_eV": {"r²SCAN+rVV10": -0.71, "rev-vdW-DF2": -0.42, "optB88-vdW": -0.57, "spread": "0.29 eV (41%)"}, "vibrations": "calculated and estimated", "log10_prefactor_per_second_at_250_C": 12.7, "notes_on_the_results": {"doubts": ["By r²SCAN+rVV10 at 250 °C its H could return within a second, so its rate holds only if that H is carried off."]}}, "other_reactions": [{"equation": "aniline → C₆H₆N* + H*, by C–H scission, on the face's metal atoms", "doubts": ["Some of these results are doubtful; see the notes after them."], "r²SCAN+rVV10": {"reaction_energy_eV": -0.55}, "notes_on_the_results": {"doubts": ["Its reaction energy is that of a lower form of the product, to which no way was calculated."]}}, {"equation": "aniline → C₆H₆N* + H*, by C–H scission, with the H going to the face's N", "r²SCAN+rVV10": {"reaction_energy_eV": -0.03}, "notes_on_the_results": {"doubts": ["At 250 °C its product mostly falls back."]}}]}, "HfO₂": {"cell": "1.19 nm², 105 atoms before the gas, 1×1 k-points and 540 eV", "whole_molecule": {"held_by": "1 bond between its N and the face's Hf and 1 hydrogen bond between its H and the face's O", "shortest_distances_Å": {"its N to the face's Hf": 2.45, "its H to the face's O": 1.93}, "bader_charge_of_the_bound_molecule_e": 0.05, "binding_energy_eV": {"r²SCAN+rVV10": -1.4, "rev-vdW-DF2": -1.18, "optB88-vdW": -1.42, "HSE06-D3(BJ)": -1.54}, "vibrations": "calculated", "desorption": {"log10_prefactor_per_second_at_250_C": 18.3, "log10_rate_constant_per_second": {"r²SCAN+rVV10": [6.0, 8.0], "rev-vdW-DF2": [5.7, 8.1, 9.7], "optB88-vdW": [2.8, 5.8, 7.8], "HSE06-D3(BJ)": [1.4, 6.9], "ωB97M-V": [1.9, 7.2]}}}, "fastest_reaction_by_r²SCAN+rVV10_at_250_C": {"equation": "OH* + aniline → NHPh* + H₂O", "sort": "condensation of its N–H with the face's O–H group", "lengths_at_its_top_Å": {"N–H, parting": 1.44, "H–O, forming": 1.11, "Hf–N, forming": 2.28}, "reaction_energy_with_the_by_product_in_the_gas_eV": {"r²SCAN+rVV10": 0.28, "rev-vdW-DF2": 0.39, "optB88-vdW": 0.29, "HSE06-D3(BJ)": 0.1, "ωB97M-V": 0.25, "spread": "0.29 eV (104%)"}, "desorption_barrier_of_the_by_product_eV": {"r²SCAN+rVV10": 0.63, "rev-vdW-DF2": 0.58, "optB88-vdW": 0.65, "HSE06-D3(BJ)": 0.58, "ωB97M-V": 0.6, "spread": "0.07 eV (11%)"}, "vibrations": "calculated", "log10_prefactor_per_second_at_250_C": 13.2}, "other_reactions": [{"equation": "aniline → aniline*, which only swaps a proton with the face", "doubts": ["Some of these results are doubtful; see the notes after them."], "r²SCAN+rVV10": {"reaction_energy_eV": -1.37}, "notes_on_the_results": {"doubts": ["At 250 °C its product mostly falls back.", "Its saddle is very loose, or another motion's.", "Bonds other than its own changed too, and the energies include that.", "Its product is the whole molecule again, so its energy is no scission's, and its rate is only that of the swap."]}}]}}, "inhibitor_layers": {"TiN(100)": {"form": "a layer of C₆H₆N from aniline, held by N–Ti bonds (aniline → C₆H₆N* + ½ H₂)", "doubts": ["Some of these results are doubtful; see the notes after them."], "molecules_in_the_cell": 8, "height_Å": 6.5, "bonds_to_the_face": {"N–Ti": {"for_each_molecule": 1.0, "mean_Å": 1.97}}, "share_of_the_face_hidden_from_above": 0.92, "widest_opening_from_above_Å": 0.9, "widest_opening_with_one_missing_Å": 2.0, "energy_of_adding_the_first_eV": {"r²SCAN+rVV10": -1.27, "rev-vdW-DF2": -0.99, "optB88-vdW": -1.19, "spread": "0.28 eV (22%)"}, "loss_by_H₂O": {"equation": "C₆H₆N* + H₂O → aniline + OH*", "note": "In r²SCAN+rVV10 its top is crossed far faster than this, and the rate is set by the escape of what leaves.", "reaction_energy_with_the_by_product_adsorbed_eV": {"r²SCAN+rVV10": -1.43, "rev-vdW-DF2": -1.23}, "reaction_energy_with_the_by_product_in_the_gas_eV": {"r²SCAN+rVV10": 0.3, "rev-vdW-DF2": 0.34, "optB88-vdW": 0.52, "spread": "0.22 eV (73%)"}, "the_same_with_the_product_settled_to_a_lower_form_which_the_rates_do_not_use_eV": {"r²SCAN+rVV10": 0.02, "rev-vdW-DF2": 0.1, "optB88-vdW": 0.26, "spread": "0.24 eV"}, "vibrations": "calculated"}, "notes_on_the_results": {"doubts": ["The program warned of the cell with 4 molecules (density in vacuum).", "The program warned of the cell with 5 molecules (density in vacuum).", "The program warned of the cell with 6 molecules (density in vacuum).", "The program warned of the cell with 7 molecules (density in vacuum).", "The program warned of the cell with 8 molecules (density in vacuum).", "The program warned of the cell with 9 molecules (density in vacuum).", "The program warned of the layer with a hole (density in vacuum)."]}}, "HfO₂": {"form": "a layer of C₆H₆N from aniline, held by N–Hf bonds, in place of some of the face's OH (aniline + OH* → C₆H₆N* + H₂O)", "molecules_in_the_cell": 5, "molecules_per_nm2": 4.2, "height_Å": 4.2, "bonds_to_the_face": {"N–Hf": {"for_each_molecule": 1.6, "mean_Å": 2.26}}, "share_of_the_face_hidden_from_above": 0.95, "widest_opening_from_above_Å": 1.2, "widest_opening_with_one_missing_Å": 2.3, "face's_protons_left_in_the_cell": {"O–H": 3}, "energy_of_adding_the_first_eV": {"r²SCAN+rVV10": 0.23, "rev-vdW-DF2": 0.34, "optB88-vdW": 0.24, "HSE06-D3(BJ)": 0.04, "ωB97M-V": 0.19, "spread": "0.30 eV (130%)"}, "loss_by_heat": {"equation": "C₆H₆N* + H* → aniline", "doubts": ["Some of these results are doubtful; see the notes after them."], "reaction_energy_with_the_by_product_in_the_gas_eV": {"r²SCAN+rVV10": 1.11, "rev-vdW-DF2": 0.84, "optB88-vdW": 1.06, "HSE06-D3(BJ)": 1.26, "ωB97M-V": 1.13, "spread": "0.42 eV (38%)"}, "vibrations": "calculated and estimated", "log10_rate_per_molecule_per_second": {"r²SCAN+rVV10": [4.8, 6.9], "rev-vdW-DF2": [4.3, 6.7, 8.0], "optB88-vdW": [0.9, 4.2, 6.4], "HSE06-D3(BJ)": [0.2, 5.9], "ωB97M-V": [0.3, 3.7, 6.0]}, "notes_on_the_results": {"doubts": ["A stretch of its way has no located saddle, and a higher one may lie there.", "Its top has no imaginary vibration among the atoms that were moved, so it's very flat, or needs more of the face to move.", "The layer is crowded, in that its weakest molecule gains 0.5 eV less than a lone one in r²SCAN+rVV10. Any one molecule's loss can relieve that, so a fast loss may only thin the layer."]}}, "loss_by_H₂O": {"equation": "C₆H₆N* + H₂O → aniline + OH*", "doubts": ["Some of these results are doubtful; see the notes after them."], "reaction_energy_with_the_by_product_in_the_gas_eV": {"r²SCAN+rVV10": -0.2, "rev-vdW-DF2": -0.23, "optB88-vdW": -0.03, "HSE06-D3(BJ)": 0.04, "ωB97M-V": -0.04, "spread": "0.27 eV (135%)"}, "vibrations": "calculated", "notes_on_the_results": {"doubts": ["A stretch of its way has no located saddle, and a higher one may lie there.", "One of its bonds parts where no saddle was located, so its saddle is that of another stage.", "The layer is crowded, in that its weakest molecule gains 0.5 eV less than a lone one in r²SCAN+rVV10. Any one molecule's loss can relieve that, so a fast loss may only thin the layer."]}}, "notes_on_the_results": {"doubts": ["At 200 °C, with the inhibitor at 100 Pa and what it gives off at 0.1 Pa, this layer's free energy is about 1.2 eV a cell above that of the clean face, by r²SCAN+rVV10 and a lone molecule's thermal terms. So it would fill only with more of the inhibitor, or less of that gas."]}}}, "precursor_on_a_full_layer": {"TiN(100)": {"cell": "1.78 nm², with 264 atoms in the slab and its layer, 2×2 k-points and a cutoff of 510 eV", "not_searched": ["The clean face's reaction ZnEt₂ → C₄H₉Zn* + H*, by C–H scission, with the H going to the face's N wasn't searched here.", "The products of scission of one of its C–H bonds on the face's metal atoms didn't keep their bonds as DFT relaxed them."], "whole_molecule": {"held_by": "no bond or hydrogen bond, going by distances", "shortest_distances_Å": {"its Zn to an inhibitor's H": 2.46}, "height_of_its_Zn_above_the_undisturbed_layer's_highest_heavy_atom_Å": 2.1, "bader_charge_of_the_bound_molecule_e": -0.01, "binding_energy_eV": {"r²SCAN+rVV10": -0.51, "rev-vdW-DF2": -0.38, "optB88-vdW": -0.56, "spread": "0.18 eV (35%)"}, "vibrations": "estimated", "desorption": {"log10_rate_constant_per_second": {"r²SCAN+rVV10": [12.3, "at once", "at once"], "rev-vdW-DF2": ["at once", "at once", "at once"], "optB88-vdW": [11.6, 12.7, "at once"]}}}, "other_reactions": [{"equation": "ZnEt₂ → ZnEt* + Et*", "r²SCAN+rVV10": {"reaction_energy_eV": 1.16}, "notes_on_the_results": {"doubts": ["At 250 °C its product mostly falls back."]}}]}, "HfO₂": {"note": "These take the layer as given, though r²SCAN+rVV10 doesn't show it to stay at 150 or 250 or 350 °C.", "cell": "1.19 nm², with 160 atoms in the slab and its layer, 1×1 k-points and a cutoff of 540 eV", "not_searched": ["The clean face's reaction ZnEt₂ → ZnEt* + Et* wasn't searched here."], "whole_molecule": {"held_by": "no bond or hydrogen bond, going by distances", "shortest_distances_Å": {"its Zn to an inhibitor's C": 3.04}, "height_of_its_Zn_above_the_undisturbed_layer's_highest_heavy_atom_Å": 0.0, "bader_charge_of_the_bound_molecule_e": -0.03, "binding_energy_eV": {"r²SCAN+rVV10": -0.62, "rev-vdW-DF2": -0.46, "optB88-vdW": -0.68, "HSE06-D3(BJ)": -0.62, "ωB97M-V": -0.68, "spread": "0.22 eV (35%)"}, "vibrations": "estimated", "desorption": {"log10_prefactor_per_second_at_250_C": 17.0, "log10_rate_constant_per_second": {"r²SCAN+rVV10": [10.9, 12.1, 12.9], "rev-vdW-DF2": [12.8, "at once", "at once"], "optB88-vdW": [10.2, 11.5, 12.4], "HSE06-D3(BJ)": [10.9, 12.1, 12.9], "ωB97M-V": [10.3, 11.6, 12.4], "spread": [2.6, null, null]}}}, "fastest_reaction_by_r²SCAN+rVV10_at_250_C": {"equation": "O–H* + ZnEt₂ → O–ZnEt* + C₂H₆", "doubts": ["Some of these results are doubtful; see the notes after them."], "sort": "exchange of its Et with the face's O–H", "lengths_at_its_top_Å": {"O–H, parting": 1.29, "Zn–C, parting": 2.1, "H–C, forming": 1.46, "Zn–O, forming": 2.74}, "reaction_energy_with_the_by_product_in_the_gas_eV": {"rev-vdW-DF2": -1.04, "optB88-vdW": -1.21, "HSE06-D3(BJ)": -1.24, "ωB97M-V": -1.22}, "desorption_barrier_of_the_by_product_eV": "The products lie under 0.1 eV higher apart than where the path ended, which may be a strained state.", "vibrations": "calculated and estimated", "log10_prefactor_per_second_at_250_C": 11.1, "notes_on_the_results": {"doubts": ["Other bonds changed too, or an inhibitor was pushed up, and the energies include that."]}}, "other_reactions": [{"equation": "[C₆H₅N]H* + ZnEt₂ → [C₆H₅N]ZnEt* + C₂H₆, where the inhibitor's group is in square brackets", "r²SCAN+rVV10": {"reaction_energy_with_the_by_product_in_the_gas_eV": -0.44}}]}}, "precursor_on_a_layer_with_one_molecule_missing": {"TiN(100)": {"cell": "1.78 nm², with 251 atoms in the slab and its layer, 2×2 k-points and a cutoff of 510 eV", "not_searched": ["The clean face's reaction ZnEt₂ → C₄H₉Zn* + H*, by C–H scission, with the H going to the face's N wasn't searched here.", "The products of scission of one of its C–H bonds on the face's metal atoms didn't keep their bonds as DFT relaxed them."], "whole_molecule": {"held_by": "no bond or hydrogen bond, going by distances", "shortest_distances_Å": {"its H to the face's Ti": 2.31}, "bader_charge_of_the_bound_molecule_e": -0.01, "binding_energy_eV": {"r²SCAN+rVV10": -1.01, "rev-vdW-DF2": -0.72, "optB88-vdW": -0.96, "spread": "0.29 eV (29%)"}, "vibrations": "estimated", "desorption": {"log10_prefactor_per_second_at_250_C": 17.0, "log10_rate_constant_per_second": {"r²SCAN+rVV10": [6.2, 8.3, 9.7], "rev-vdW-DF2": [9.8, 11.2, 12.1], "optB88-vdW": [6.9, 8.9, 10.1], "spread": [2.9, 2.4]}}}, "fastest_reaction_by_r²SCAN+rVV10_at_250_C": {"equation": "ZnEt₂ → ZnEt* + Et*", "doubts": ["Some of these results are doubtful; see the notes after them."], "sort": "scission of its Zn–Et bond", "lengths_at_its_top_Å": {"Zn–C, parting": 2.16}, "reaction_energy_eV": {"r²SCAN+rVV10": -0.85, "rev-vdW-DF2": -0.42, "optB88-vdW": -0.66, "spread": "0.43 eV (51%)"}, "vibrations": "estimated", "log10_prefactor_per_second_at_250_C": 10.9, "notes_on_the_results": {"doubts": ["By r²SCAN+rVV10 at 250 °C its product mostly falls back, so its rate rests on the assumed further step, and would be higher if that is quicker."]}}, "other_reactions": [{"equation": "[C₆H₅N]H* + ZnEt₂ → [C₆H₅N]ZnEt* + C₂H₆, where the inhibitor's group is in square brackets", "r²SCAN+rVV10": {"reaction_energy_with_the_by_product_in_the_gas_eV": -1.46}}]}, "HfO₂": {"note": "These take the layer as given, though r²SCAN+rVV10 doesn't show it to stay at 150 or 250 or 350 °C.", "cell": "1.19 nm², with 149 atoms in the slab and its layer, 1×1 k-points and a cutoff of 540 eV", "not_searched": ["The clean face's reaction ZnEt₂ → ZnEt* + Et* wasn't searched here."], "whole_molecule": {"held_by": "no bond or hydrogen bond, going by distances", "shortest_distances_Å": {"its Zn to an inhibitor's C": 2.96}, "height_of_its_Zn_above_the_undisturbed_layer's_highest_heavy_atom_Å": -1.2, "bader_charge_of_the_bound_molecule_e": -0.02, "binding_energy_eV": {"r²SCAN+rVV10": -0.8, "rev-vdW-DF2": -0.56, "optB88-vdW": -0.82, "HSE06-D3(BJ)": -0.8, "ωB97M-V": -0.89, "spread": "0.33 eV (41%)"}, "vibrations": "estimated", "desorption": {"log10_prefactor_per_second_at_250_C": 17.0, "log10_rate_constant_per_second": {"r²SCAN+rVV10": [8.8, 10.4, 11.4], "rev-vdW-DF2": [11.6, 12.7, "at once"], "optB88-vdW": [8.6, 10.2, 11.3], "HSE06-D3(BJ)": [8.8, 10.4, 11.4], "ωB97M-V": [7.7, 9.5, 10.7], "spread": [3.2, null]}}}, "fastest_reaction_by_r²SCAN+rVV10_at_250_C": {"equation": "O–H* + ZnEt₂ → O–ZnEt* + C₂H₆", "sort": "exchange of its Et with the face's O–H", "lengths_at_its_top_Å": {"O–H, parting": 1.2, "Zn–C, parting": 2.13, "H–C, forming": 1.46, "Zn–O, forming": 2.89}, "reaction_energy_with_the_by_product_in_the_gas_eV": {"r²SCAN+rVV10": -1.73, "rev-vdW-DF2": -1.45, "optB88-vdW": -1.63, "HSE06-D3(BJ)": -1.72, "ωB97M-V": -1.71, "spread": "0.28 eV (16%)"}, "desorption_barrier_of_the_by_product_eV": "The products lie under 0.1 eV higher apart than where the path ended, which may be a strained state.", "vibrations": "calculated and estimated", "log10_prefactor_per_second_at_250_C": 11.7}, "other_reactions": [{"equation": "[C₆H₆N]* + ZnEt₂ → Et* + [C₆H₆N]ZnEt, where the inhibitor's group is in square brackets", "doubts": ["Some of these results are doubtful; see the notes after them."], "r²SCAN+rVV10": {"reaction_energy_with_the_by_product_in_the_gas_eV": 1.07}, "notes_on_the_results": {"doubts": ["It rises to its products, with no saddle.", "The surface without what leaves was built afresh from the undisturbed layer, which gave a lower form than the search's own. No path to that form was searched.", "Other bonds changed too, or an inhibitor was pushed up, and the energies include that."]}}]}}, "comparison": {"about": "These are calculated steps on ideal slabs, and no forecast of whether or where a film grows, even where the methods agree. A rule that we built on such steps called 22 of 50 published cases of selective deposition rightly (44%), where always saying “no selectivity” gets 25. What follows comes from the same states as the rates above. The precursor's uptake is how often an empty site gains it for at least a second. Where the bound molecule stays that long, every collision is assumed to count, less any that a calculated saddle before that state turns back. Otherwise it's the collisions times the chance of its likeliest reaction that leaves its central atom there. It has a range where a product can fall back or carry that atom off, or where the whole molecule, if it ignored its neighbours, would fill most sites but leaves within a second, as the further step that uses that state up takes a second or no time. Where r²SCAN+rVV10 has a by-product leave within that second, its calculated exit is the further step, and gives no range. By our own criterion the inhibitor stays where a lone molecule takes the layer's form within 100 s at 100 Pa, and then can't return to the gas within a second. A form that loses an H to a metal, or an acidic one to a bare metallic nitride's N or a metal's adsorbed O (whose hop to the metal is assumed), stays instead unless it's over 0.2 eV uphill in free energy, with that H adsorbed or gone as H₂ at 0.1 Pa, and always where we lack the H's energy. The layer is then taken to be complete, unless heat removes one of its molecules, or takes one over the top of a scission on a metal (other than a β hydrogen's), within a second, which may only thin it, and the precursor then has no rate. Nor has it where a form that wouldn't last crosses such a top, or loses one of two fragments other than H, sooner than it returns to the gas. Otherwise, where no form stays the surface is taken to be clean, though a few molecules may still break there, and where only another form does, whose layer wasn't calculated, the precursor has no rate. A layer is full by our own cut-off on what a further molecule gains, and a missing molecule's site is as it was before the inhibitor came. Further bonds, cross-links and reactions of a molecule's leftover ligands are left out, and only a few sorts of loss were searched. A form that has given off a by-product is assumed not to return, though on a hydroxylated oxide it might, by taking a neighbouring OH's proton.", "the_inhibitor's_fate": {"TiN(100)": {"note": "These leave out its decomposition, which has no calculated rate.", "r²SCAN+rVV10": ["stays unless it decomposes", "stays unless it decomposes", "stays unless it decomposes"], "rev-vdW-DF2": ["stays unless it decomposes", "stays unless it decomposes", "stays unless it decomposes"], "optB88-vdW": ["stays unless it decomposes", "stays unless it decomposes", "stays unless it decomposes"]}, "HfO₂": {"r²SCAN+rVV10": ["thins or decomposes", "thins or decomposes", "thins or decomposes"], "rev-vdW-DF2": ["thins or decomposes", "thins or decomposes", "thins or decomposes"], "optB88-vdW": ["thins or decomposes", "thins or decomposes", "thins or decomposes"], "HSE06-D3(BJ)": ["thins or decomposes", "thins or decomposes", "thins or decomposes"], "ωB97M-V": ["reacts too slowly to stay", "thins or decomposes", "thins or decomposes"]}}, "log10_of_the_precursor's_uptake_on_TiN(100)_over_that_on_HfO₂": {"without the inhibitor": {"r²SCAN+rVV10": ["-9.3 to 0.2", "-8.1 to 0.4", "-6.7 to 0.3"], "rev-vdW-DF2": ["-11.1 to -1.1", "-8.9 to -1.0", "-7.4 to -0.9"], "optB88-vdW": ["-9.8 to -0.5", "-8.7 to -0.5", "-7.2 to -0.5"], "spread": [1.8, 1.4, 1.2]}}, "at_250_C": {"without the inhibitor": "By r²SCAN+rVV10, on TiN(100) the precursor is taken up by reacting (ZnEt₂ → C₄H₉Zn* + H*, by C–H scission, on the face's metal atoms), at about 10^-5 s⁻¹, or at very roughly 10^4 s⁻¹ if the product of another path (ZnEt₂ → ZnEt* + Et*), which can fall back, is used up at once. On TiN(100) that holds only if the H that it loses doesn't return. On HfO₂ the precursor is taken up by reacting (O–H* + ZnEt₂ → O–ZnEt* + C₂H₆), at about 10^3 s⁻¹. Its calculated uptake is left undecided between the two by r²SCAN+rVV10 and optB88-vdW, but at least tenfold faster on HfO₂ by rev-vdW-DF2."}}, "run_times": {"about": "Measured hours of all the calculations that this pair draws on, most of which other records share. A card is a GPU.", "programs": ["dft", "dft", "PET-MAD-S 1.6.0", "simple-dftd3 1.7"], "r²SCAN+rVV10": {"core_hours": 1924.02}, "rev-vdW-DF2": {"core_hours": 204.3}, "optB88-vdW": {"core_hours": 249.97}, "HSE06-D3(BJ)": {"core_hours": 145.57, "card_hours": 0.15}, "ωB97M-V": {"core_hours": 418.86, "card_hours": 0.31}, "searches, and other runs": {"core_hours": 977.18, "card_hours": 0.34}}}